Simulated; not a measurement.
{"formula": "Sr2GaSiP", "space_group": "P2_1/m", "property": "self-trapping of a carrier as a small polaron", "of": {"carrier": "hole"}, "method": {"name": "r²SCAN+rVV10 supercell at one k-point, searched from several distortions in PBEsol, with the carrier's self-interaction avoided by taking its energy from an orbital of the distorted, neutral cell and its forces from a run with a twentieth of it", "program": "VASP 6.6.1, with our DFT code for the permittivities", "known_error": "In 34 cases in oxides and halides, of which only three were free holes, it agreed with measurement on whether a carrier traps itself."}, "notes": ["A starting distortion around a single atom was calculated for P, Si and Ga, and for no other element.", "Only a few of the crystal's bonds and sites were distorted, so a trap elsewhere isn't ruled out."], "caution": "The crystal's structure or ground state is in some doubt; see the notes after the results.", "structure": {"cell": {"a": 7.446, "b": 4.199, "c": 9.317, "beta": 107.5}, "sites": [["Sr", "2e", 0.1842, 0.25, 0.4029], ["Sr", "2e", 0.231, 0.25, 0.964], ["Ga", "2e", 0.5024, 0.25, 0.7344], ["Si", "2e", 0.68, 0.25, 0.3004], ["P", "2e", 0.823, 0.25, 0.8232]], "relaxed_in": "r²SCAN+rVV10", "starting_structure": "a calculated one from the Alexandria database"}, "values": {"trapping_energy_eV": 0.0}, "ground_state": {"method": "r²SCAN+rVV10", "program": "our DFT code", "energy_above_hull_meV_per_atom": 102, "magnetic_order": "none"}, "notes_on_the_results": {"notes": ["The supercell has 50 atoms, and its images lie 10.9 Å apart. In that cell, at one mean-value k-point, away from Γ, VASP relaxed three starting distortions with PBEsol, in which none bound the hole, and then the likeliest of them with r²SCAN+rVV10. In r²SCAN+rVV10, at that k-point, the undistorted cell's highest filled orbital is 38% on P, 29% on Si, 20% on Ga and 13% on Sr, counting only what lies within spheres about the atoms.", "No self-trapped hole was found. From the likeliest starting structure it spread too far to count as localised in both functionals, even when the forces that it exerts on the atoms were artificially increased. So the trapping energy is given as 0. A large polaron, wider than the cell, isn't ruled out.", "The remaining notes are on the crystal's structure and ground state.", "In r²SCAN+rVV10, a gap as narrow as this crystal's is often half the real one, or less."]}, "run_times": {"this_property": ["Our DFT code, r²SCAN single point, 2 runs (10 atoms): 6 s (36 k-points) and 14 s (144 k-points) on 4 vCPUs (AMD EPYC).", "Our DFT code, r²SCAN single point with band energies (10 atoms, 90 k-points, bands at 157 k-points): 9 s on 16 vCPUs (AMD EPYC).", "Our DFT code, r²SCAN single point with band energies (10 atoms, 90 k-points, bands at 35 k-points): 15 s on 4 vCPUs (AMD EPYC).", "Our DFT code, r²SCAN DFPT Γ-point phonons, permittivity and Born charges with their ground state (10 atoms, 144 k-points, further k-points of its own for the field's response): 3.4 min on 16 vCPUs (AMD EPYC).", "pydefect, finite-size charge corrections: 3 s on 4 vCPUs (AMD EPYC)."]}}